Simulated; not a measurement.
{"step": "Mo(acac)3* → Mo(acac)2* + acac*", "covered_by": "NH*, 12 in the cell, or 6.8 a nm²", "abbreviations": {"acac": "acetylacetonate, C5H7O2"}, "face": "Mo(110)", "about": "Part of a network of reactions for the thermal atomic layer deposition of Mo on itself. The slab was cut from the crystal at rev-vdW-DF2's lattice (a = 3.149 Å), and is 6.7 Å thick, with its lowest 50% of atoms held. In rev-vdW-DF2's tests of this slab with Cl, CO and an adatom, a finer k-mesh than the energies' moved an energy of adsorption by up to 0.03 eV (1.5%), a wider cell (where the site was the same) by 0.02 eV (0.8%), and more held layers by 0.02 eV (0.9%), where the percentages are of those energies' mean size. ", "method": "Plane-wave PAW DFT in our DFT code. rev-vdW-DF2 made the structures and vibrations, from starts that learned potentials proposed, and r²SCAN+rVV10, optB88-vdW and RPBE are single points on those structures. optB88-vdW is close kin to rev-vdW-DF2, so their agreement shows little. RPBE has no dispersion, so it binds large fragments too weakly, to the slab and to each other. A star marks what is adsorbed. Energies are electronic, with no zero-point energy unless they say so. PET-MAD ran with D3 dispersion. The slab is Mo100, with its lowest 50 atoms held, in a cell of 1.75 nm² by 27.5 Å, with a dipole correction. Its k-mesh is 2×2 shifted for structures and 3×3 for energies, which are extrapolated from a Gaussian smearing of 0.2 eV. Each energy had a search for lower electronic states. rev-vdW-DF2's also tested for a magnet, and the other methods have spin only where it found one. In a bond or a structure the slab's atoms are marked (s) and the layer's (l), and z is from the slab's highest atom under the layer alone. Atoms count as bonded within 1.22 times the sum of their covalent radii plus 0.1 Å, and hollows of different stacking aren't told apart. Wavenumbers are with the slab held still, so by the reduced mass the stretch of a bond to one of its atoms is too low, by up to about half where that atom is much the lighter. The layer is held still too, so the stretch of a heavy atom's bond to one of its light atoms can be several times too low. The layer's copies are spectators, and whatever the equation names is added to them. Every structure has that same count, which stay whole on the slab but are arranged anew, and its energy is taken against the layer alone, as its own search arranged it, which needn't be the lowest way. What is added can squeeze the spectators into the rest of a small cell, which can cost more than on a wide face at this coverage. Only a metal atom that is added, bare or in a complex, may bond to spectators, and not if one of its ligands is their like. Any other bond to one counts as another species, and so as another step. Whether such a layer would form, or last at a process's temperature, isn't tested here. Each reactant and product is at its lowest found, in a cell of its own with the whole layer. But Mo(acac)3* was sought by landing the free molecule, so a lower form may lie behind a barrier. A path may pass through such a form, and the values still count from the given one.", "the_layer_alone_in_rev-vdW-DF2": {"copies_by_their_bonds": {"N to 3 Mo": 11, "N to 4 Mo": 1}}, "search": "The learned potential PET-MAD began 32 scans, tried tops in 128 further arrangements of the spectators, and refined the lowest. Another search began from a low pose of Mo(acac)3* that DFT had relaxed. DFT tried only the lowest few paths, and a lower one may exist. Moves between sites, of the spectators too, are taken to be faster than the step.", "known_errors": ["Against 15 barriers of small molecules on Ru, Rh, Ir and NiAl, derived from measurements (three are those of functionals that match molecular beams, one of them RPBE), the mean absolute error was 0.41 eV (46% of the mean size) in rev-vdW-DF2, 0.50 (55%) in r²SCAN+rVV10, 0.35 (39%) in optB88-vdW and 0.16 (18%) in RPBE. On average rev-vdW-DF2 put the 7 from the gas 0.56 eV (77%) too low, the 5 splittings on the surface 0.29 eV (31%) too low and the 3 recombinations 0.28 eV (22%) too high. In rev-vdW-DF2, 29 differences between them of over 0.2 eV (0.87 on average) were 58% off, and 86% had the right sign. So rev-vdW-DF2 missed our pass mark (0.2 eV and 25%, with differences under 50% off and 85% right in sign). RPBE met it. Trends between faces are barely tested. No measured case had a halogen, a precursor or a large ligand, or was on Mo or a silicide.", "In all 26 whole reactions that were checked against tabulated enthalpies (of metal halides, carbonyls and RuO₄), all four methods put the way from the gaseous precursor to the film too far uphill, by a mean 1.6 to 1.9 eV a molecule (47% to 57% of the mean size). Their spread doesn't show this error, and how it's shared among the steps is unknown.", "That check is of clean faces. Among spectators only two values were checked, water's binding among O on Ru and CO's barrier to burning among O on Rh (with 0.44 of a layer, against the measured 0.5), and the mean absolute error was 0.18 eV (20% of the mean size) in rev-vdW-DF2, 0.33 (37%) in r²SCAN+rVV10, 0.18 (21%) in optB88-vdW and 0.27 (30%) in RPBE. These are too few for a pass.", "A lower arrangement may exist. A fragment that is no step's reactant has seldom had such a start.", "Of 161 random states and tops on covered faces, a search twice as long from another seed found one lower by over 0.1 eV for 29 (18%), by 1.12 eV at most, and only a higher one for 25. It found one for 1 of the 2 that had none.", "In 14 random cases with no spin in the narrower cells, VASP's r²SCAN+rVV10 gave the saddles' heights over their two ends within 0.008 eV of this program's on average (1.0% of their mean size), and 0.04 eV at worst."], "outcome": "The top is a saddle that was converged on DFT's forces, with a negative curvature along its mode. DFT relaxations from its two sides gave the structures before and after it. Those could stop at 0.05 eV/Å, so either may be a shelf and no true minimum.", "top_above_the_reactants_eV": {"covered": {"rev-vdW-DF2": 0.44, "r²SCAN+rVV10": 0.36, "optB88-vdW": 0.43, "RPBE": 0.28, "range": "0.16 eV, 42% of their mean size (0.08 eV without RPBE)"}, "clean": {"rev-vdW-DF2": 1.02, "r²SCAN+rVV10": 1.27, "optB88-vdW": 0.94, "RPBE": 1.58}}, "top_above_the_free_molecule_eV": {"covered": {"rev-vdW-DF2": -3.81, "r²SCAN+rVV10": -3.91, "optB88-vdW": -3.68, "RPBE": 1.66, "range": "5.57 eV, 171% of their mean size (0.23 eV without RPBE)", "signs": "differ, but only by RPBE's"}, "clean": {"rev-vdW-DF2": -5.81, "r²SCAN+rVV10": -6.01, "optB88-vdW": -5.56, "RPBE": -0.41}}, "rise_of_the_top_from_the_clean_face_eV": {"rev-vdW-DF2": 2.01, "r²SCAN+rVV10": 2.11, "optB88-vdW": 1.88, "RPBE": 2.06, "range": "0.23 eV, 11% of their mean size (0.23 eV without RPBE)", "signs": "agree"}, "entrance": "PET-MAD pressed the molecule through the layer onto the slab and lifted it off in several ways, and DFT relaxed only the highest point of the lowest one or two, with the height of its centre held and springs that keep its bonds from stretching far, which can raise it. A point whose layer then moved by over 0.8 Å is passed over, so the easiest way in may be lower. It lay 3.9 Å from the slab, and at -0.29 eV against the free molecule in rev-vdW-DF2. So no clear barrier over the gas was seen, but the potential may hide one further in.", "rates": {"about": "By transition-state theory, at kT/h over the highest in free energy of the top and the two sides, with no tunnelling, diffusion or count of equivalent paths. Where two fragments meet, a constant is per site, and is to be multiplied by both coverages. The adsorbate's atoms vibrate harmonically on a rigid slab, with imaginary modes and those under 50 cm⁻¹ raised to that, which understates the entropy of what is loosely bound. They leave out the layer's own vibrations and the entropy of its arrangements. The products apart have no energy here, so no rise to them is counted.", "°C": [200, 300, 400], "forward": {"rev-vdW-DF2_zero_point_change_to_the_top_eV": -0.03, "rev-vdW-DF2_prefactor_over_the_top_at_300_°C_per_s": "3.5e+12", "log10_rate_constant_per_s": {"rev-vdW-DF2": [8.1, 8.9, 9.5], "r²SCAN+rVV10": [9.0, 9.6, 10.1], "optB88-vdW": [8.2, 9.0, 9.6], "RPBE": [9.8, 10.3, 10.7], "range": [1.7, 1.4, 1.2], "range_without_RPBE": [0.9, 0.7, 0.6]}}, "from_the_gas": {"about": "Of an ideal gas that is trapped at every collision, and then either leaves or takes this step, on 15 sites a nm². It assumes a free way to where the path begins, which may be a ready hole in the layer, so the real chance may be orders of magnitude lower.", "collisions_per_site_and_s_at_10_Pa": [4100.0, 3700.0, 3400.0], "log10_chance_per_collision_if_the_way_in_is_free": {"rev-vdW-DF2": [0.0, 0.0, 0.0], "r²SCAN+rVV10": [0.0, 0.0, 0.0], "optB88-vdW": [0.0, 0.0, 0.0], "RPBE": [-29.1, -26.2, -24.0], "range": [29.1, 26.2, 24.0], "range_without_RPBE": [0.0, 0.0, 0.0]}}}, "in_rev-vdW-DF2": {"apart": {"Mo(acac)3*": "Mo to 4 Mo; C to 1 Mo (×5); O to 2 Mo (×2); C to 2 Mo; O to 1 Mo (×3)"}, "along_the_path": {"before": {"eV_against_the_top_on_the_structures_mesh": -0.27, "parting_Mo1–O15_Å": 2.24, "bonded": "Mo to 3 Mo; C to 1 Mo (×2); O to 2 Mo (×4); C to 2 Mo (×4); O to 1 Mo"}, "top": {"eV_against_the_top_on_the_structures_mesh": 0.0, "parting_Mo1–O15_Å": 2.54, "bonded": "Mo to 3 Mo; C to 1 Mo (×3); O to 3 Mo; C to 2 Mo (×3); O to 2 Mo (×3)"}, "after": {"eV_against_the_top_on_the_structures_mesh": -0.02, "parting_Mo1–O15_Å": 2.87, "bonded": "Mo to 3 Mo; C to 1 Mo (×3); O to 3 Mo; C to 2 Mo (×3); O to 2 Mo (×3)"}}, "at_the_top": {"bonds_to_the_slab_Å": {"Mo1–Mo(s)": [2.59, 2.62, 2.84], "C6–Mo(s)": [2.14], "O7–Mo(s)": [2.09, 2.2, 2.31], "C8–Mo(s)": [2.37, 2.42], "C10–Mo(s)": [2.35, 2.6], "O15–Mo(s)": [2.15, 2.18], "C20–Mo(s)": [2.25], "O21–Mo(s)": [2.17, 2.25], "C22–Mo(s)": [2.41, 2.51], "C24–Mo(s)": [2.23], "O29–Mo(s)": [2.15, 2.27]}, "own_bonds_Å": {"C2–C6": 1.5, "C6–O7": 1.41, "C6–C8": 1.47, "C8–C10": 1.48, "C10–C11": 1.52, "Mo1–O15": 2.54, "C10–O15": 1.42, "C16–C20": 1.51, "Mo1–O21": 2.08, "C20–O21": 1.44, "C20–C22": 1.47, "C22–C24": 1.46, "C24–C25": 1.51, "Mo1–O29": 2.21, "C24–O29": 1.43, "C30–C34": 1.5, "Mo1–O35": 2.08, "C34–O35": 1.3, "C34–C36": 1.4, "C36–C38": 1.41, "C38–C39": 1.5, "Mo1–O43": 2.02, "C38–O43": 1.3}, "bader_charge_e": -3.2, "bader_charges_e": {"Mo1": 1.34, "C2": 0.04, "C6": 0.27, "O7": -1.09, "C8": -0.25, "C10": 0.27, "C11": 0.03, "O15": -1.08, "C16": 0.04, "C20": 0.23, "O21": -1.1, "C22": -0.24, "C24": 0.26, "C25": 0.04, "O29": -1.09, "C30": 0.02, "C34": 0.69, "O35": -1.14, "C36": -0.06, "C38": 0.68, "C39": 0.01, "O43": -1.14}, "work_function_eV": {"the_layer_alone": 3.3, "with_it": 2.9}, "wavenumbers_cm-1": "17i 51 63 72 100 125 133 139 143 148 151 167 168 172 182 186 190 200 209 217 219 227 238 238 253 255 256 264 277 289 296 307 314 365 377 385 398 401 419 429 435 461 480 493 499 507 529 544 564 569 619 628 643 669 747 757 775 782 802 851 862 906 907 914 920 964 972 991 996 1000 1005 1005 1006 1008 1017 1026 1055 1092 1121 1156 1165 1175 1199 1201 1254 1328 1334 1336 1339 1340 1343 1345 1352 1363 1391 1410 1417 1418 1419 1421 1423 1430 1432 1435 1440 1441 1459 1503 2887 2911 2912 2914 2925 2929 2975 2979 2980 2984 2985 2991 3002 3004 3008 3011 3012 3019 3033 3034 3087", "to_the_nearest_spectators_Å": ["H28–H(l) 1.96", "H19–H(l) 2.03", "H42–H(l) 2.05"], "structure_Å": "Mo1 0.00 0.00 2.00; C2 1.34 -4.30 3.33; H3 2.42 -4.30 3.10; H4 1.07 -5.28 3.76; H5 1.16 -3.52 4.09; C6 0.53 -4.03 2.10; O7 0.89 -2.86 1.40; C8 -0.93 -4.26 2.06; H9 -1.19 -5.14 2.66; C10 -2.00 -3.24 2.05; C11 -2.96 -3.26 3.23; H12 -3.99 -3.04 2.94; H13 -2.94 -4.24 3.74; H14 -2.64 -2.50 3.96; O15 -1.64 -1.92 1.70; C16 2.04 3.36 3.19; H17 1.64 2.79 4.05; H18 1.34 4.16 2.93; H19 2.98 3.81 3.51; C20 2.26 2.43 2.01; O21 1.03 1.77 1.67; C22 3.40 1.51 2.10; H23 4.22 1.89 2.72; C24 3.33 0.05 2.10; C25 3.90 -0.66 3.30; H26 4.81 -0.16 3.67; H27 3.15 -0.64 4.12; H28 4.14 -1.71 3.09; O29 2.11 -0.56 1.66; C30 -0.43 -1.79 5.99; H31 0.62 -1.67 6.31; H32 -1.09 -1.60 6.84; H33 -0.55 -2.84 5.68; C34 -0.73 -0.88 4.83; O35 0.13 -0.94 3.85; C36 -1.84 -0.03 4.86; H37 -2.43 -0.02 5.78; C38 -2.20 0.89 3.87; C39 -3.26 1.92 4.12; H40 -3.96 1.61 4.92; H41 -2.80 2.87 4.44; H42 -3.81 2.12 3.19; O43 -1.64 0.96 2.70; Mo(s) -0.35 -1.96 -0.01; Mo(s) -1.37 0.55 -0.16; Mo(s) 1.44 0.45 -0.11; Mo(s) 0.39 -4.68 0.07; Mo(s) 2.50 -2.14 0.08; Mo(s) -2.22 -4.52 0.09; Mo(s) -3.02 -2.00 0.02; Mo(s) 3.20 2.90 0.02; Mo(s) 0.53 2.97 -0.07; Mo(s) 4.33 0.46 0.14; H(l) 4.27 -3.46 2.21; H(l) 4.23 4.50 2.06; H(l) -5.50 1.42 2.26"}}, "notes": ["The two faces' tops are bound in unlike ways, so their difference includes a change of path.", "In RPBE the reactant lies above the free molecule at this structure, so barriers and rates from that state mean little there."], "run_times": ["a search for a fragment's layers with the learned potential PET-MAD (158 atoms): 1,638 s on 16 vCPUs (AMD EPYC).", "anneals by molecular dynamics, and relaxations with a learned potential, and not DFT (124 atoms): 31 s on one shared H100.", "relaxations with a learned potential, and not DFT (124 atoms): 2 s on one shared H100.", "rev-vdW-DF2 relaxation of a slab in our DFT code, 4 runs (124 atoms): 150 to 681 s each on 16 vCPUs (AMD EPYC, Intel Xeon).", "rev-vdW-DF2 single point on a slab in our DFT code, with a search for lower electronic states, 2 runs (124 atoms): 88 to 386 s each on 16 vCPUs (AMD EPYC).", "a search for a fragment's poses with the learned potential PET-MAD (143 atoms): 2,936 s on 16 vCPUs (AMD EPYC).", "a search for a step's saddles with the learned potential PET-MAD, 3 runs (143 to 167 atoms): 4,518 to 11,469 s each on 16 vCPUs (AMD EPYC, Intel Xeon).", "a search for a fragment's poses among spectators with the learned potential PET-MAD (167 atoms): 2,719 s on 16 vCPUs (AMD EPYC).", "rev-vdW-DF2 search for a saddle and its ends in our DFT code, with the learned potential PET-MAD choosing the steps, 2 runs (167 atoms): 9,233 to 10,675 s each on 16 vCPUs (AMD EPYC, Intel Xeon).", "a run of our DFT code that needed more memory, 2 runs (124 to 167 atoms): 427 to 741 s each on 16 vCPUs (Intel Xeon).", "rev-vdW-DF2 single point on a slab in our DFT code, with a search for lower electronic states, 2 runs (124 to 167 atoms): 261 to 692 s each on 32 vCPUs (AMD EPYC, Intel Xeon).", "r²SCAN+rVV10 single point on a slab in our DFT code, with a search for lower electronic states, 2 runs (124 to 167 atoms): 304 to 1,042 s each on 16 vCPUs (AMD EPYC, Intel Xeon).", "optB88-vdW single point on a slab in our DFT code, with a search for lower electronic states, 2 runs (124 to 167 atoms): 166 to 530 s each on 16 vCPUs (Intel Xeon).", "RPBE single point on a slab in our DFT code, with a search for lower electronic states, 2 runs (124 to 167 atoms): 167 to 185 s each on 16 vCPUs (Intel Xeon).", "rev-vdW-DF2 force constants of an adsorbate by finite differences in our DFT code, 8 runs (167 atoms): 1,776 to 5,600 s each on 16 vCPUs (Intel Xeon)."]}